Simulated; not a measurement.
{"material": "amorphous SiO₂/largely crystalline HfO₂ with an oxide layer of Hg", "family": "dipole layers between amorphous silica and largely crystalline hafnia", "design": {"dopant": "Hg", "codopant": null, "share": 50}, "added_cations_1e14_per_cm2": {"Hg": 7.26}, "method": "Learned potentials made this structure. NEP89 quenched the two films, and PET-MAD relaxed them, and then, with every mass set to 25 u, melted the middle of the stack at 5000 K, held it at 3200 K for 4.5 ps, cooled it to 1400 K in 9 ps and then to 100 K, and relaxed it. r²SCAN at 500 eV (PAW, Γ point, dipole correction) then relaxed it for up to 12 steps, towards 0.12 eV/Å. Atoms tagged 0 stayed where the potentials put them, and those tagged 2 moved as one body. The undoped stacks' and crystalline oxides' values were calculated beforehand in the DFT code, with the same PAW files. A threshold shift is the vacuum step of a blank, which is the same stack with a layer of HfO₂, less this stack's.", "check_against_measurements": "This method missed its check: for six elements, differences between mean shifts were 0.32 V off, where 0.25 was allowed and predicting no change gives 0.44. That supports a large change's direction, and not its size. The other quantities are unchecked. No measured shift was compared for Hg.", "limits": "There is no silicon channel, gate metal or fixed charge, and the layer was put at the interface by hand. The potentials have no explicit long-range electrostatics. PET-MAD's energies favour large dipoles more than r²SCAN's do, so it probably exaggerates differences between layers. The slab's free faces can set its gap. The melt's height is fixed by an assumed volume for each oxide, which the added thickness mostly repeats.", "note": "This is one small glass. Its step scatters from glass to glass by 0.6 to 1.2 V, depending on the layer, so only the mean of many is a prediction. A state's shares are as the DFT code divides it among the atoms, and another division would give other shares.", "zero_of_the_shifts": "The blank only adds HfO₂ to HfO₂, which should shift nothing, yet its vacuum step lies 0.26 ± 0.05 V from that of the stack with no layer, for an unknown cause. So the zero of these shifts is unsure by about that much, and those from the blank were mostly more negative than the measured ones.", "r2SCAN": {"vacuum_step_hafnia_less_silica_eV": 0.751, "slab_gap_eV": 0.791, "highest_filled_state_shares": {"O": 0.96, "Si": 0.0, "Hf": 0.04, "Hg": 0.0}, "lowest_empty_state_shares": {"O": 0.52, "Si": 0.0, "Hf": 0.02, "Hg": 0.45}, "threshold_shift_V": -1.749, "largest_force_left_eV_per_angstrom": 0.495, "dopants": {"Hg": {"effective_coordination_number": 2.12, "oxygen_bond_angstrom": 2.047, "share_of_its_oxygens_on_Si": 0.18, "share_of_its_oxygens_on_Hf": 0.64}}, "Si_O_Si_bridges": 48, "oxygens_on_one_Si": 1, "O_O_bonds": 0}, "structure_from_the_learned_potentials": {"cell_angstrom": [10.5, 10.5, 29.0], "elements": "O O Si Si Si Si O Si O O O Si O O O O O O O O Si Si Si Si O O O O O O O Si O O O O O O Si O Si O O O Si Si Si Si O O Si Si Si O O O Si O O O O O O Si Si Si O O O O O O Hf O O O Hf O Hf O O Hf Hf O Hf O O O O Hf O Hf Hf O O O O O O O O O O O O O O O O Hf O O Hf Hf O Hf O O O O Hf Hf Hf O Hf Hf Hf Hf O O O O O O Hf O O O O Hf Hf O O Hf Hg Hg Hg O Hg O O Hg O O O O O Hg Hg Hg", "tags": "0100001111100111010100100100001000100110110110111110111110110001001100001121112222212221222111221122212121111112122221121212122112112221121121211111111111111111", "positions_angstrom": [[1.488, 1.186, 6.84], [3.649, 1.516, 9.707], [5.208, 3.607, 6.184], [2.001, 6.512, 8.405], [0.108, 1.765, 7.535], [2.524, 10.424, 6.614], [0.334, 3.93, 10.918], [8.16, 1.177, 11.649], [1.709, 0.101, 14.137], [3.837, 0.636, 12.149], [7.072, 2.346, 11.975], [10.142, 4.735, 7.835], [2.964, 9.984, 8.133], [7.387, 8.61, 10.792], [4.731, 9.654, 10.126], [8.115, 10.43, 12.659], [0.076, 7.246, 5.041], [9.196, 8.19, 12.553], [6.92, 10.474, 6.053], [5.841, 9.645, 12.572], [5.449, 0.636, 6.387], [6.545, 5.991, 6.326], [4.244, 4.783, 11.449], [3.738, 6.014, 6.049], [5.057, 3.62, 7.801], [6.632, 3.848, 9.856], [7.717, 6.801, 5.57], [5.443, 2.107, 5.707], [2.614, 6.814, 5.217], [1.752, 9.341, 5.683], [2.37, 7.167, 9.827], [5.653, 4.68, 8.864], [9.348, 0.839, 7.026], [1.266, 7.563, 7.409], [7.999, 0.592, 10.148], [9.539, 5.99, 7.014], [3.376, 6.123, 7.634], [3.57, 8.425, 12.018], [9.564, 4.893, 10.592], [9.103, 8.836, 6.156], [4.511, 9.703, 11.728], [0.198, 1.817, 9.169], [10.342, 3.314, 7.054], [9.63, 1.822, 11.699], [6.936, 3.882, 11.448], [9.23, 7.217, 5.97], [3.202, 1.815, 11.228], [7.402, 8.92, 12.432], [4.502, 5.206, 9.894], [9.134, 4.497, 9.081], [0.308, 2.309, 10.72], [4.172, 0.146, 9.012], [2.59, 7.29, 11.426], [8.351, 4.653, 11.641], [9.952, 6.447, 10.622], [1.144, 7.797, 11.972], [10.167, 7.9, 11.289], [7.96, 9.428, 8.25], [1.621, 1.68, 11.377], [9.846, 9.052, 10.177], [6.523, 4.466, 5.758], [3.907, 4.44, 5.621], [3.986, 0.092, 5.867], [8.292, 9.528, 9.806], [1.427, 7.761, 5.792], [8.323, 10.082, 6.824], [5.711, 4.684, 12.171], [3.187, 5.885, 12.013], [5.176, 6.732, 5.859], [1.083, 5.178, 8.445], [6.45, 5.825, 7.977], [5.37, 0.556, 8.006], [7.284, 4.136, 19.409], [8.586, 2.556, 19.634], [7.469, 4.258, 22.137], [5.62, 0.134, 20.377], [0.425, 4.308, 19.745], [0.465, 8.212, 19.398], [7.47, 8.039, 23.516], [0.474, 6.792, 21.934], [3.969, 4.264, 22.146], [5.72, 5.374, 22.42], [3.968, 8.042, 23.522], [2.129, 5.228, 20.303], [5.72, 0.13, 22.429], [0.469, 4.263, 22.146], [9.219, 1.493, 23.909], [4.993, 7.877, 19.177], [2.218, 1.498, 23.916], [3.969, 2.794, 23.54], [5.72, 1.495, 23.906], [1.294, 7.358, 17.799], [7.44, 0.85, 19.812], [5.545, 4.668, 17.972], [2.22, 9.19, 23.953], [2.219, 3.942, 23.959], [5.27, 1.991, 15.004], [2.361, 9.06, 17.809], [9.216, 3.938, 23.958], [0.472, 9.517, 22.136], [3.962, 1.545, 21.953], [6.049, 2.521, 19.661], [2.218, 6.748, 23.9], [5.8, 5.457, 20.338], [7.468, 1.54, 21.951], [0.262, 5.495, 18.098], [9.364, 2.423, 15.709], [6.348, 8.923, 16.842], [3.898, 8.947, 15.654], [6.765, 7.53, 19.897], [8.261, 3.959, 17.624], [3.957, 6.793, 21.936], [4.42, 9.145, 17.698], [0.471, 8.04, 23.521], [5.721, 9.186, 23.948], [2.219, 0.136, 22.434], [7.469, 9.513, 22.13], [2.341, 0.381, 20.221], [9.564, 7.809, 17.049], [3.968, 9.517, 22.136], [9.38, 2.126, 17.704], [0.469, 2.793, 23.541], [3.976, 5.195, 19.295], [9.22, 6.743, 23.888], [8.972, 5.851, 17.23], [9.219, 5.374, 22.42], [2.219, 5.38, 22.425], [0.604, 10.12, 19.453], [3.5, 3.292, 19.135], [5.722, 3.94, 23.959], [8.519, 10.042, 15.325], [3.018, 6.282, 17.922], [5.718, 6.746, 23.887], [0.471, 1.545, 21.954], [7.469, 2.791, 23.537], [10.182, 0.135, 17.735], [9.363, 0.158, 20.366], [9.218, 9.183, 23.946], [8.641, 5.393, 15.37], [8.29, 9.402, 17.228], [9.221, 0.13, 22.429], [1.334, 6.913, 15.705], [7.468, 6.787, 21.932], [4.117, 1.512, 19.736], [6.995, 0.829, 15.113], [5.352, 3.327, 16.556], [5.459, 8.046, 14.693], [7.654, 9.147, 19.235], [9.111, 6.759, 14.066], [7.566, 6.346, 18.584], [7.69, 0.884, 17.794], [3.596, 6.014, 15.594], [3.622, 3.305, 11.644], [9.134, 5.022, 20.317], [4.369, 0.581, 17.971], [0.554, 2.722, 18.627], [7.013, 7.686, 13.439], [3.586, 0.734, 14.945], [1.429, 8.717, 14.884], [0.154, 1.204, 14.875]]}, "structure_after_r2SCAN": {"cell_angstrom": [10.5, 10.5, 29.0], "elements": "O O Si Si Si Si O Si O O O Si O O O O O O O O Si Si Si Si O O O O O O O Si O O O O O O Si O Si O O O Si Si Si Si O O Si Si Si O O O Si O O O O O O Si Si Si O O O O O O Hf O O O Hf O Hf O O Hf Hf O Hf O O O O Hf O Hf Hf O O O O O O O O O O O O O O O O Hf O O Hf Hf O Hf O O O O Hf Hf Hf O Hf Hf Hf Hf O O O O O O Hf O O O O Hf Hf O O Hf Hg Hg Hg O Hg O O Hg O O O O O Hg Hg Hg", "tags": "0100001111100111010100100100001000100110110110111110111110110001001100001121112222212221222111221122212121111112122221121212122112112221121121211111111111111111", "positions_angstrom": [[1.488, 1.186, 6.84], [3.633, 1.514, 9.699], [5.208, 3.607, 6.184], [2.001, 6.512, 8.405], [0.108, 1.765, 7.535], [2.524, 10.424, 6.614], [0.265, 3.865, 10.926], [8.103, 1.086, 11.712], [1.179, -0.521, 14.491], [3.797, 0.653, 12.153], [7.022, 2.278, 11.999], [10.142, 4.735, 7.835], [2.964, 9.984, 8.133], [7.316, 8.532, 10.795], [4.721, 9.66, 10.134], [8.082, 10.322, 12.723], [0.076, 7.246, 5.041], [9.053, 7.997, 12.665], [6.92, 10.474, 6.053], [5.788, 9.613, 12.58], [5.449, 0.636, 6.387], [6.545, 5.991, 6.326], [4.209, 4.785, 11.43], [3.738, 6.014, 6.049], [5.057, 3.62, 7.801], [6.6, 3.812, 9.86], [7.717, 6.801, 5.57], [5.443, 2.107, 5.707], [2.614, 6.814, 5.217], [1.752, 9.341, 5.683], [2.328, 7.163, 9.838], [5.653, 4.68, 8.864], [9.348, 0.839, 7.026], [1.266, 7.563, 7.409], [7.903, 0.512, 10.21], [9.539, 5.99, 7.014], [3.376, 6.123, 7.634], [3.458, 8.483, 12.001], [9.508, 4.841, 10.598], [9.103, 8.836, 6.156], [4.463, 9.716, 11.732], [0.16, 1.783, 9.168], [10.342, 3.314, 7.054], [9.577, 1.73, 11.703], [6.886, 3.809, 11.458], [9.23, 7.217, 5.97], [3.159, 1.816, 11.211], [7.317, 8.824, 12.442], [4.501, 5.218, 9.886], [9.116, 4.487, 9.066], [0.249, 2.247, 10.732], [4.172, 0.146, 9.012], [2.521, 7.296, 11.444], [8.302, 4.576, 11.65], [9.882, 6.391, 10.654], [1.062, 7.707, 12.025], [10.059, 7.811, 11.402], [7.96, 9.428, 8.25], [1.58, 1.631, 11.367], [9.766, 8.991, 10.294], [6.523, 4.466, 5.758], [3.907, 4.44, 5.621], [3.986, 0.092, 5.867], [8.237, 9.467, 9.834], [1.427, 7.761, 5.792], [8.323, 10.082, 6.824], [5.661, 4.62, 12.173], [3.192, 5.914, 12.015], [5.176, 6.732, 5.859], [1.083, 5.178, 8.445], [6.45, 5.825, 7.977], [5.37, 0.556, 8.006], [6.415, 3.473, 19.717], [7.739, 1.915, 19.956], [6.564, 3.545, 22.489], [4.764, -0.606, 20.702], [-0.51, 3.654, 20.129], [-0.059, 7.68, 19.702], [6.565, 7.326, 23.868], [-0.43, 6.08, 22.287], [3.065, 3.551, 22.499], [4.815, 4.662, 22.772], [3.063, 7.329, 23.874], [1.218, 4.533, 20.639], [4.815, -0.582, 22.781], [-0.435, 3.55, 22.498], [8.314, 0.78, 24.261], [4.231, 7.189, 19.33], [1.314, 0.785, 24.268], [3.064, 2.081, 23.892], [4.815, 0.782, 24.258], [0.382, 6.639, 18.097], [6.548, 0.208, 20.152], [4.638, 3.917, 18.297], [1.315, 8.477, 24.305], [1.315, 3.23, 24.312], [4.712, 1.205, 15.356], [1.902, 7.949, 17.683], [8.311, 3.226, 24.31], [-0.432, 8.804, 22.488], [3.057, 0.832, 22.305], [5.188, 1.819, 19.953], [1.313, 6.035, 24.252], [4.923, 4.752, 20.653], [6.563, 0.828, 22.303], [-0.667, 4.835, 18.44], [8.721, 1.73, 16.038], [5.706, 8.387, 16.965], [3.538, 7.603, 15.633], [5.931, 6.804, 20.22], [7.406, 3.28, 17.868], [3.053, 6.08, 22.288], [3.85, 8.434, 17.855], [-0.433, 7.327, 23.873], [4.817, 8.473, 24.3], [1.315, -0.577, 22.786], [6.565, 8.8, 22.482], [1.482, -0.327, 20.549], [8.846, 7.135, 17.529], [3.063, 8.804, 22.489], [8.574, 1.492, 18.055], [-0.435, 2.08, 23.893], [3.064, 4.303, 19.746], [8.316, 6.03, 24.24], [8.085, 5.183, 17.47], [8.315, 4.661, 22.772], [1.314, 4.667, 22.777], [-0.323, 9.56, 19.973], [2.6, 2.46, 19.585], [4.818, 3.227, 24.311], [8.027, 9.331, 15.636], [1.996, 5.144, 18.24], [4.813, 6.033, 24.239], [-0.434, 0.832, 22.306], [6.565, 2.078, 23.889], [9.408, -0.508, 18.171], [8.383, -0.539, 20.733], [8.314, 8.471, 24.298], [7.837, 5.221, 15.543], [7.612, 8.76, 17.599], [8.316, -0.583, 22.782], [0.478, 6.265, 15.946], [6.563, 6.074, 22.285], [3.243, 0.679, 20.087], [6.49, 0.111, 15.374], [4.61, 2.431, 17.012], [5.248, 7.578, 14.572], [6.805, 8.404, 19.495], [8.714, 6.552, 14.31], [6.695, 5.643, 18.847], [6.92, 0.22, 18.111], [2.977, 5.81, 16.544], [3.528, 3.329, 11.594], [8.194, 4.38, 20.652], [3.531, -0.171, 18.248], [-0.294, 2.068, 19.023], [6.809, 7.536, 13.331], [2.974, 0.225, 15.046], [0.852, 8.065, 15.21], [-0.407, 0.542, 15.295]]}, "run_times": ["melt and quench of 2 cells with the learned potential PET-MAD, 64 runs (160 atoms): 2,447 to 7,797 s each on 4 vCPUs (AMD EPYC, Intel Xeon).", "r²SCAN relaxation, 121 runs (160 atoms): 114 to 1,939 s each on 16 vCPUs (AMD EPYC, Intel Xeon).", "HSE06 single point, 3 runs (160 atoms): 553 to 1,151 s each on 16 vCPUs (AMD EPYC, Intel Xeon)."]}